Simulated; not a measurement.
{"formula": "BaAuGa2Ge", "space_group": "P4mm", "property": "relaxed structure and formation energy", "method": {"name": "r²SCAN", "program": "our DFT code", "known_error": "On alloys and other crystals with few anions or none in our tests, it missed measured formation enthalpies by 0.05 eV per atom and volumes by 1.5% on average. Its competing phases and elements may have used any of our builds. Put on one zero, their energies agreed within 0.13 meV per atom in nine of ten, but about one magnetic run in fifty ended in another state."}, "notes": ["A learned potential took the relaxation's first steps, and DFT finished it. No distortion of lower symmetry was looked for, except any that an order of spins or orbitals brings, so the crystal may be unstable against one.", "The values with spin–orbit coupling rest on a further run, with no atom moved. All the others leave it out. In our tests on six compounds, our DFT code and VASP differed by 0.01 eV per atom on average in the coupling's effect on the formation energy.", "The hull is built from a list of measured and predicted phases of these elements, in the same method. Most of those were relaxed by a learned potential and then loosely by DFT, which in a few left the potential's cell as it was.", "In our tests the cohesive energies of 22 transition metals missed by 0.4 eV per atom on average, and a compound carries its elements' errors in proportion.", "The states at the Fermi level are averaged over about 0.1 eV.", "A label such as Ba1 counts that element's sites, in the structure's order.", "The formation energy is relative to bcc Ba, fcc Au, α-Ga and diamond Ge."], "values": {"formation_energy_eV_per_atom": -0.547, "energy_above_hull_meV_per_atom": 36, "cohesive_energy_eV_per_atom": 3.55, "band_gap_eV": 0.0, "states_at_fermi_level_per_eV_per_atom": 0.36, "unenhanced_sommerfeld_coefficient_mJ_per_K2_per_mol_of_atoms": 0.85, "density_g_per_cm3": 8.0, "volume_Å3_per_atom": 22.69, "magnetic_order": "none", "formation_energy_with_spin_orbit_eV_per_atom": -0.558, "band_gap_with_spin_orbit_eV": 0.0, "states_at_fermi_level_with_spin_orbit_per_eV_per_atom": 0.37, "dimensions_of_bonding": 3, "is_polar": true, "nearest_neighbours_Å": {"Au–Ga": 2.63, "Au–Ge": 2.63, "Ba–Ga": 3.47}, "neighbours": {"Ba1 and Ba2": "8 Ga at 3.47 to 3.57 Å, 4 Ge at 3.49 to 3.54 Å and 4 Au at 3.54 Å", "Au1": "4 Ge at 2.63 Å, 1 Ga at 2.65 Å and 4 Ba at 3.54 Å", "Au2": "5 Ga (1 at 2.63 and 4 at 2.65 Å) and 4 Ba at 3.54 Å", "Ga1": "1 Au at 2.65 Å, 4 Ga at 2.72 Å and 4 Ba at 3.48 Å", "Ga2": "1 Au at 2.63 Å, 4 Ge at 2.69 Å and 4 Ba at 3.47 Å", "Ga3": "2 Au at 2.65 Å, 6 Ga (2 at 2.72 and 4 at 3.25 Å) and 4 Ba (2 at 3.54 and 2 at 3.57 Å)", "Ge": "2 Au at 2.63 Å, 2 Ga at 2.69 Å, 4 Ge at 3.25 Å and 4 Ba (2 at 3.49 and 2 at 3.54 Å)"}, "lowest_mixture_of_other_formulas": [{"formula": "BaAuGa3", "space_group": "Cmcm", "share_of_atoms": 0.627, "formation_energy_eV_per_atom": -0.594, "structure_is_by_analogy": true}, {"formula": "Ba4Au3Ge20", "space_group": "Pm-3n", "share_of_atoms": 0.204, "formation_energy_eV_per_atom": -0.365, "structure_is_from": "the Materials Project"}, {"formula": "Ba2AuGe3", "space_group": "Fmmm", "share_of_atoms": 0.097, "formation_energy_eV_per_atom": -0.731, "structure_is_from": "OQMD"}, {"formula": "BaAu3Ga2", "space_group": "Cmcm", "share_of_atoms": 0.071, "formation_energy_eV_per_atom": -0.591, "structure_is_from": "Alexandria"}], "energy_above_that_mixture_meV_per_atom": 14}, "structure": {"cell": {"a": 4.596, "c": 10.744}, "sites": [["Ba", "1a", 0, 0, 0], ["Ba", "1b", 0.5, 0.5, 0.4951], ["Au", "1a", 0, 0, 0.3633], ["Au", "1b", 0.5, 0.5, 0.8693], ["Ga", "1a", 0, 0, 0.61], ["Ga", "1b", 0.5, 0.5, 0.1138], ["Ga", "2c", 0.5, 0, 0.7461], ["Ge", "2c", 0.5, 0, 0.2443]], "relaxed_in": "r²SCAN", "before_relaxation": {"source": "a calculated one, made by putting other elements into a structure from the Materials Project or the Crystallography Open Database and relaxing it with the learned potential PET-OMat", "space_group": "P4mm", "cell": {"a": 4.642, "c": 10.901}, "sites": [["Ba", "1a", 0, 0, 0], ["Ba", "1b", 0.5, 0.5, 0.497], ["Au", "1a", 0, 0, 0.3687], ["Au", "1b", 0.5, 0.5, 0.8688], ["Ga", "1a", 0, 0, 0.6132], ["Ga", "1b", 0.5, 0.5, 0.1139], ["Ga", "2c", 0.5, 0, 0.7465], ["Ge", "2c", 0.5, 0, 0.247]]}}, "notes_on_the_results": {"notes": ["The crystal lies 36 meV per atom above another structure of this formula, one built by analogy with a form of BaAuIn₂Ge, in space group I4mm. That structure has a formation energy of −0.582 eV per atom and 22.6 Å³ per atom, and is listed with 5 atoms in its primitive cell. On its own mesh of k-points, that structure's gap is zero in r²SCAN.", "No moments survive from a start with parallel spins."]}, "run_times": {"relaxation_and_ground_state": ["The learned potential PET-MAD, first guess at the structure, which DFT may not use (10 atoms): 12 s on 4 vCPUs (AMD EPYC).", "Our DFT code, r²SCAN single point, 4 runs (10 atoms): from 15 s (144 k-points, light settings) to 28 s (384 k-points) on 4 vCPUs (AMD EPYC), summing to 79 s.", "Our DFT code, r²SCAN relaxation, 2 runs (10 atoms, 4 steps): 15 s (192 k-points) and 18 s (384 k-points) on 16 vCPUs (AMD EPYC).", "Our DFT code, r²SCAN single point with band energies (10 atoms, 196 k-points, bands at 121 k-points): 17 s on 16 vCPUs (AMD EPYC).", "Our DFT code, r²SCAN single point with density of states (10 atoms, 147 k-points, 1,176-point k-mesh for the density of states): 20 s on 16 vCPUs (AMD EPYC).", "Our DFT code, r²SCAN+SOC single point with density of states (10 atoms, 147 k-points, 1,176-point k-mesh for the density of states): 65 s on 16 vCPUs (AMD EPYC).", "Together these used 42 vCPU-minutes."]}}